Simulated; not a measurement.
{"material": "amorphous SiO₂", "defect": "holes trapped by the film itself, singly and as a closed-shell pair", "method": "These results are calculated by density functional theory, in the hybrid HSE06 unless a key names another functional. The film is modelled by 6 periodic cells, with no surface, which were chosen from 12 for a low energy, a wide gap and few dangling bonds. First the learned potential PET-MAD-S 1.6 quenched them from the melt at about 80 K/ps, with springs to keep hot anions from pairing. r²SCAN then aged each by keeping whichever of over 100 local disturbances lowered it, and r²SCAN+rVV10 relaxed it to zero stress. Plain r²SCAN then relaxed its atoms once more. Each site is one cell, with the deepest trap that was found in it at each charge. A pair can lie elsewhere than a single carrier, or switch several bonds, so U needn't be one trap's. Our plane-wave PAW DFT code relaxed each charge at fixed volume and spin, first in r²SCAN (500 eV) from distorted starts and from the neighbouring charges' structures, and then in HSE06 (450 eV) from the best of those, at the k-point (¼, ¼, ¼), with Γ too for the band edges. Spin–orbit coupling and zero-point motion are left out. Charged cells have Kumagai and Oba's correction, and vertical levels that of Gake et al., both in our own code, with the film's dielectric constants from perturbation theory in r²SCAN, at Γ in one to three of its cells. A carrier that is trapped away from the defect gets a point charge of its own, even in a neutral cell. Where such a neutral has one pair and no spin, the defect's point charge is shifted by the dipole of the ions' moves. With a distant carrier the correction is rough, and can be off by more than the error stated below.", "known_error": "In our tests, mostly on vacancies, H and main-group guests in oxides and nitrides, a site's thermodynamic level in HSE06 moved by 0.05 eV in VASP at the same structures (root mean square), by 0.2 in a cell four times as large, and by 0.2 with 60% more starts, which moved a mean of six sites by 0.1. Most hardly moved, and a few by 1 eV or more. Those starts moved HSE06's vertical levels by 0.4 eV, and formation energies in both HSE06 and r²SCAN by 0.2, apart from two sites in Si₃N₄. Where we compared them, HSE06's gaps of such cells lay from about 1.5 eV under measured ones (SiO₂ and AlN) to about 1 over (Nb₂O₅), so whether a level near an edge is in a real film's gap isn't settled.", "check_against_measurements": "In HSE06, eleven vertical levels in amorphous oxides were 0.9 eV from measured absorption, photoemission and detrapping energies (root mean square), which misses our bar of 0.6, though an absorption also has the attraction that these leave out. The error in a change was 1.2 eV, against 2.1 for predicting none. HSE06's thermodynamic levels in two silicate glasses failed against redox potentials in melts: under 80% of pairs were in order, and changes were worse than predicting none. A melt compensates each charge and these cells don't, and the errors follow the defect's charge, by about 1 eV for each unit.", "warnings": ["Some of these results are doubtful; see the notes after them."], "definitions": "A level is the Fermi level at which two relaxed charges are equal in energy, whatever barrier lies between them. A vertical level keeps the atoms of its first charge, and has no attraction between electron and hole. Each method's edges are its own highest filled and lowest empty levels of the same cell with nothing added. They can be tail states, and they and the film's own traps can lie on the miscoordinated atoms that a fast quench leaves. U is the level at which a charge gains an electron less that at which it loses one. A carrier counts as spread if under about half of it lies in a sphere of 15 atoms' volume. So small a cell can't hold a shallow, hydrogen-like state. A state with no unpaired electron is spin-restricted. Each method has its own state of each charge, which is the lowest that it found before any correction, except that one with a spread carrier has to be 0.7 eV lower to count. Charges that weren't tried can be lower, as the film itself can trap further carriers. A bond is any contact within 0.45 Å of the covalent radii's sum that no third atom bridges at over 80°. But two cations, or two anions, that have two N or O neighbours in common count as bonded only if they share a filled orbital near the gap.", "charges_tried": ["+2", "+1", "0"], "sites": 6, "levels": [{"charges": "+2/+1", "above_valence_edge_in_hse06_ev": {"mean": -1.03, "standard_deviation": 0.21, "sites": 4}, "below_conduction_edge_in_hse06_ev": {"mean": 8.53, "standard_deviation": 0.19, "sites": 4}, "above_valence_edge_by_site_in_hse06_ev": [-0.79, -1.23, null, -1.17, null, -0.92], "notes_on_hse06": ["At 4 of the 6 sites it lies below the valence edge, so charge +2 is at best metastable.", "At 2 of the 6 sites there is no value, as a carrier is spread over the cell at charge +2."]}, {"charges": "+1/0", "above_valence_edge_in_hse06_ev": {"mean": -0.05, "standard_deviation": 0.14, "sites": 6}, "below_conduction_edge_in_hse06_ev": {"mean": 7.54, "standard_deviation": 0.12, "sites": 6}, "above_valence_edge_by_site_in_hse06_ev": [0.01, 0.16, -0.17, -0.03, -0.24, -0.03], "above_valence_edge_in_r2scan_ev": {"mean": -0.34, "sites": 1}, "notes_on_hse06": ["At 4 of the 6 sites it lies below the valence edge, so charge +1 is at best metastable."]}, {"charges": "+2/0", "above_valence_edge_in_hse06_ev": {"mean": -0.5, "standard_deviation": 0.09, "sites": 4}, "below_conduction_edge_in_hse06_ev": {"mean": 8.01, "standard_deviation": 0.06, "sites": 4}, "above_valence_edge_by_site_in_hse06_ev": [-0.39, -0.53, null, -0.6, null, -0.48], "notes_on_hse06": ["At 4 of the 6 sites it lies below the valence edge, so charge +2 is at best metastable.", "At 2 of the 6 sites there is no value, as a carrier is spread over the cell at charge +2."]}], "vertical_levels": [{"from_charge": "+2", "to_charge": "+1", "above_valence_edge_in_hse06_ev": {"mean": 4.68, "standard_deviation": 1.02, "sites": 4}, "below_conduction_edge_in_hse06_ev": {"mean": 2.83, "standard_deviation": 0.99, "sites": 4}, "above_valence_edge_by_site_in_hse06_ev": [6.0, 3.69, null, 4.1, null, 4.93], "notes_on_hse06": ["At 2 of the 6 sites there is no value, as a carrier lay away from the defect, the orbital nearest the gap wasn't the defect's, the changed state wasn't found on it, or a calculation failed. Any mean leaves such sites out."]}, {"from_charge": "+1", "to_charge": "0", "above_valence_edge_in_hse06_ev": {"mean": 1.5, "standard_deviation": 0.39, "sites": 6}, "below_conduction_edge_in_hse06_ev": {"mean": 5.99, "standard_deviation": 0.36, "sites": 6}, "above_valence_edge_by_site_in_hse06_ev": [1.78, 1.97, 1.11, 1.52, 0.96, 1.65]}], "u_by_charge_in_hse06_ev": {"+1": {"mean": 1.05, "standard_deviation": 0.26, "sites": 4}}, "states_in_hse06": [{"charge": "+2", "sites_by_where_its_carriers_lie": {"bound": 4, "some spread over the cell": 2}, "sites_where_it_is_the_lowest_of_the_charges_tried_somewhere_in_the_gap": 0, "sites_by_unpaired_electrons": {"0": 4}, "sites_with_a_new_bond_between_anions": {"O–O": 4}}, {"charge": "+1", "sites_by_where_its_carriers_lie": {"bound": 6}, "sites_where_it_is_the_lowest_of_the_charges_tried_somewhere_in_the_gap": 2, "sites_by_unpaired_electrons": {"1": 6}, "sites_by_element_with_most_spin": {"O": 6}}, {"charge": "0", "sites_where_it_is_the_lowest_of_the_charges_tried_somewhere_in_the_gap": 6, "sites_by_unpaired_electrons": {"0": 6}}], "film": {"cells": 6, "atoms_in_a_cell": {"O": 72, "Si": 36}, "atoms_of_all_its_cells_by_number_of_bonds_in_r2scan": {"O": {"2": 432}, "Si": {"4": 216}}, "density_in_r2scan_rvv10_g_per_cm3": 2.26, "static_dielectric_constant_in_r2scan": 3.8, "electronic_dielectric_constant_in_r2scan": 2.14, "gap_in_hse06_ev": 7.49, "gap_in_r2scan_ev": 6.37}, "notes_on_the_results": {"warnings": ["HSE06 often shares a hole between two O in silica, as at five of our six sites of Al there, where spin resonance finds it on one."]}, "run_times": ["a batch of r²SCAN relaxations in our DFT code, 42 runs (108 atoms): 13 to 583 s each on 16 vCPUs (AMD EPYC, Intel Xeon).", "a batch of r²SCAN single points in our DFT code, 6 runs (108 atoms): 9 to 12 s each on 16 vCPUs (AMD EPYC).", "a batch of HSE06 relaxations in our DFT code, 36 runs (108 atoms): 65 to 6,772 s each on 16 vCPUs (AMD EPYC, Intel Xeon).", "a batch of HSE06 single points in our DFT code, 12 runs (108 atoms): 28 to 295 s each on 16 vCPUs (AMD EPYC).", "a further r²SCAN relaxation in our DFT code, 18 runs (108 atoms): 185 to 445 s each on 4 vCPUs (Intel Xeon).", "a further HSE06 relaxation in our DFT code, 4 runs (108 atoms): 145 to 1,228 s each on 16 vCPUs (Intel Xeon).", "a further HSE06 single point in our DFT code, 2 runs (108 atoms): 164 to 370 s each on 16 vCPUs (Intel Xeon).", "a further HSE06 relaxation in our DFT code (108 atoms): 210 s on 8 vCPUs (Intel Xeon).", "a further r²SCAN relaxation in our DFT code, 2 runs (108 atoms): 106 to 149 s each on 8 vCPUs (Intel Xeon)."]}